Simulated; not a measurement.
{"formula": "TiRhSn", "space_group": "P6_3/mmc", "property": "magnetic ground state among collinear orders", "method": {"name": "r²SCAN", "program": "dft", "known_error": "On metals with no moment on V to Ni or in an f shell in our tests, it told rightly whether a magnet has a net moment or is an antiferromagnet in 4 of 7, gave moments to 7 of 18 that have no magnetic order, and made weak magnets' moments several times too large. Its competing phases and elements may have used any of our builds. Put on one zero, their energies agreed within 0.13 meV per atom in nine of ten, but about one magnetic run in fifty ended in another state."}, "notes": ["The moments are spins alone, and a site's is that within a sphere whose radius is about 0.4 of its atom's shortest bond.", "The values with spin–orbit coupling rest on a further run, with no atom moved and the spins started along c. All the others leave it out.", "r²SCAN puts grey tin, the reference for Sn, about 0.1 eV per atom too far below white tin, the metal (against the real difference in Mehl et al., arXiv:2010.07168). So a metal's formation energy can be about 0.1 eV too high for each Sn atom, as our fit to measured intermetallics also finds, with a wide scatter. That changes its energy above the hull only where elemental Sn is a competing phase."], "caution": "Some of these results are doubtful; see the notes after them.", "structure": {"cell": {"a": 4.568, "c": 5.575}, "sites": [["Ti", "2a", 0, 0, 0], ["Rh", "2c", "1/3", "2/3", 0.25], ["Sn", "2d", "1/3", "2/3", 0.75]], "relaxed_in": "r²SCAN", "starting_structure": "a calculated one from the Alexandria database"}, "values": {"magnetic_order": "antiferromagnetic", "kind_of_order_is_decided_in_this_method": true, "net_moment_μB_per_formula_unit": 0.0, "site_moments_μB": {"Ti": [0.33, -0.33]}, "with_spin_orbit": {"sizes_of_spin_moments_μB": {"Ti": 0.35}}, "without_it_on_the_same_k_points": {"sizes_of_spin_moments_μB": {"Ti": 0.35}}, "list_of_orders": [{"order": "the ground state's order (spins opposed in half of the Ti–Ti pairs at 2.78 Å and none at 4.57 Å)", "energy_meV_per_magnetic_atom": -6.6}, {"order": "spins opposed in half of the Ti–Ti pairs at 2.78 Å and 1/3 at 4.57 Å", "energy_meV_per_magnetic_atom": -4.8}, {"order": "spins opposed in half of the Ti–Ti pairs at 2.78 Å and 2/3 at 4.57 Å", "energy_meV_per_magnetic_atom": -4.4}, {"order": "no moments", "energy_meV_per_magnetic_atom": 0}]}, "ground_state": {"method": "r²SCAN", "program": "dft", "energy_above_hull_meV_per_atom": 74}, "notes_on_the_results": {"notes": ["By their coarse meshes of k-points, the list's energies can be several meV off.", "Another structure of this formula, one from Alexandria in space group Cm, lies 65 meV per atom below the crystal.", "Spins are opposed in half of the Ti–Ti pairs at 2.79 Å. The spins form (001) layers 2.8 Å apart, two up and two down. Only some starts reach its moments, and DFT often gives such a metal moments that the real one lacks, so this one's may not be real.", "This is the lowest state found from nine collinear starts. The list's distances and energies, per Ti, are from rougher runs with fewer k-points, on the structure relaxed from parallel spins. With the two compared states relaxed and with the full k-points, this state lies 5.5 meV per Ti below the state without moments. The list leaves out further states, from +22 up.", "In its magnetic order, a distortion shifts atoms by up to 0.01 Å, which is averaged out in the structure that is given."]}}